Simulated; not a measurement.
{"formula": "BaTe4O9", "space_group": "C2/c", "property": "relaxed structure and ground state", "method": {"name": "revPBE", "program": "dft", "in_general": "The crystal is relaxed with density functional theory in a plane-wave PAW code, using revPBE, a GGA functional, with spin. DFT starts from a learned potential's guess (PET-MAD or PET-OMat) where that lies near the starting structure, and from the starting structure too where the guess goes far. A few collinear magnetic orders are tried wherever a moment survives, and the relaxation keeps the starting symmetry unless such an order lowers it. All this is at 0 K, for perfectly ordered crystals, without zero-point energy, spin–orbit coupling, a Hubbard U or long-range dispersion forces."}, "values": {"volume_Å3_per_atom": 19.35, "density_g_per_cm3": 4.85, "formation_energy_eV_per_atom": -1.221, "band_gap_eV": 3.05, "least_direct_gap_eV": 3.16, "magnetic_order": "none"}, "structure": {"cell": {"a": 20.91, "b": 4.711, "c": 23.755, "beta": 112.15}, "sites": [["Ba", "8f", 0.2064, 0.214, 0.1572], ["Te", "8f", 0.05, 0.3242, 0.6574], ["Te", "8f", 0.0802, 0.3745, 0.5065], ["Te", "8f", 0.1224, 0.1655, 0.2842], ["Te", "8f", 0.1951, 0.0366, 0.4519], ["O", "8f", 0.0038, 0.5233, 0.0568], ["O", "8f", 0.0681, 0.2893, 0.1839], ["O", "8f", 0.0996, 0.2128, 0.7492], ["O", "8f", 0.1164, 0.2854, 0.4359], ["O", "8f", 0.1288, 0.2676, 0.6397], ["O", "8f", 0.1302, 0.2951, 0.0332], ["O", "8f", 0.172, 0.0549, 0.8634], ["O", "8f", 0.207, 0.2265, 0.2763], ["O", "8f", 0.2389, 0.1846, 0.5502]], "relaxed_in": "revPBE", "starting_structure": "a measured one from the Crystallography Open Database", "before_relaxation": {"space_group": "C2/c", "cell": {"a": 19.535, "b": 4.51, "c": 23.302, "beta": 112.96}, "sites": [["Ba", "8f", 0.2089, 0.2107, 0.1594], ["Te", "8f", 0.0375, 0.3275, 0.6524], ["Te", "8f", 0.0836, 0.3452, 0.5083], ["Te", "8f", 0.1106, 0.1676, 0.2807], ["Te", "8f", 0.1973, 0.0111, 0.4479], ["O", "8f", 0.006, 0.4947, 0.0564], ["O", "8f", 0.0568, 0.2752, 0.182], ["O", "8f", 0.0871, 0.2217, 0.7457], ["O", "8f", 0.112, 0.2554, 0.4341], ["O", "8f", 0.125, 0.2687, 0.6415], ["O", "8f", 0.1365, 0.3125, 0.0308], ["O", "8f", 0.1646, 0.0807, 0.8602], ["O", "8f", 0.2016, 0.2295, 0.2758], ["O", "8f", 0.2388, 0.1763, 0.5533]]}}, "measured": ["Measured at an unlisted temperature: a = 19.535 Å, b = 4.510 Å, c = 23.302 Å and β = 112.96° (Johnston and Harrison, Journal of the American Chemical Society, 2002; COD 4114761). The relaxed volume is 14.7% larger. In the measured cell, the relaxed fractional coordinates put every atom within 0.23 Å of its measured place."], "notes_on_the_results": {"notes": ["Relaxed BaTe₄O₉: space group C2/c, 56 atoms in the primitive cell, 19.35 Å³ per atom, 4.85 g/cm³", "Neighbours: Ba has 9 O at 2.73 to 3.43 Å [1 more O at 3.84 Å]. Te1 and Te3 have 4 O at 1.87 to 2.33 Å. Te2 has 4 O at 1.85 to 2.38 Å. Te4 has 4 O (3 at 1.92 to 2.02 and 1 at 2.27 Å). O1 has 3 Te (1 at 1.96, 1 at 2.33 and 1 at 2.38 Å). O2 and O9 have 2 Te (1 at 1.92 and 1 at 2.27 to 2.30 Å) (101 to 123° apart) and 1 Ba at 3.21 to 3.43 Å. O3 and O4 have 2 Te at 1.94 to 2.13 Å (120 to 128° apart). O5 has 1 Te at 1.87 Å and 2 Ba at 2.73 and 2.87 Å. O6 has 1 Te at 1.85 Å and 1 Ba at 2.80 Å. O7 has 2 Te at 2.02 and 2.05 Å (133° apart) and 1 Ba at 2.97 Å. O8 has 1 Te at 1.87 Å and 3 Ba (1 at 2.82, 1 at 2.98 and 1 at 3.07 Å).", "Formation energy: −1.221 eV per atom, from bcc Ba (space group Im-3m), trigonal Te (space group P3_121) and O₂ molecules.", "Magnetism: no moments survive from a start with parallel spins.", "Band gap (revPBE): 3.05 eV, indirect, from the zone-boundary point k = (0.5, 0.5, 0) to a point near k = (0.74, 0.09, −0.65). The least direct gap is 3.16 eV, at a point near k = (0, 0.44, 0). Here k is in the reciprocal axes of the conventional cell."]}, "run_times": {"this_calculation": ["The learned potential PET-MAD, first guess at the structure, which DFT may not use (56 atoms): 16 s on 4 vCPUs (AMD EPYC).", "revPBE single point, 2 runs (56 atoms): 22 s (45 k-points) and 37 s (12 k-points, spin-polarised) on 16 vCPUs.", "revPBE relaxation, 2 runs (56 atoms, 12 k-points): 13 s (2 steps) and 51 s (13 steps) on 16 vCPUs (AMD EPYC).", "revPBE single point with band energies, 3 runs (56 atoms, 12 k-points): from 17 s (bands at 15 k-points) to 39 s (bands at 46 k-points) on 16 vCPUs (AMD EPYC), summing to 94 s.", "Together these used 59 vCPU-minutes."]}}